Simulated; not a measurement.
{"material": "amorphous Si₆₂Al₁₉Ba₁₀Y₉ oxynitride with 47% N", "family": "silicate glasses and oxynitrides", "design": {"base": "Si", "second": "Ba", "second_percent": 10, "third": "Al", "third_percent": 19, "fourth": "Y", "fourth_percent": 9, "nitrogen": 47}, "nominal_atomic_percent": {"Al": 7.83, "Ba": 4.12, "N": 27.62, "O": 31.15, "Si": 25.57, "Y": 3.71}, "method": "One cell of this glass, which learned potentials quenched from the melt and DFT then relaxed. One cell's values scatter about the glass's. Springs kept the hot anions from pairing. So fast a quench leaves more disorder than a real glass has, and the composition may really crystallise or unmix. VASP then calculated the cells in r²SCAN+rVV10 at one k-point, without spin. A cell counts as relaxed if no force is over 0.15 eV/Å. A learned potential proposes how the ions follow a strain or a field, and directions in which it slides are pinned. That can leave one cell's modulus a fifth too high. The moduli are Voigt's averages, an upper bound. Neighbours are counted within 1.32 times the cation's usual distance to its three nearest anions, and their means are over the cations. The mean bond length averages each kind of bond's median. The formation energy is from the elements' crystals and molecules, whose runs had their own cutoff and k-meshes, with no correction. The electrons' responses are plain r²SCAN's. The spectrum is of independent electrons on a finer mesh, with the empty bands raised by HSE06's shift. Tauc's line is fitted where α is 30,000 to 200,000 per cm, and no gap is given where it ends well below the cells' lowest transitions. The index is at 633 nm, from ε∞ in a finite field, with that spectrum's dispersion.", "check_against_measurements": {"summary": "Against measurements on dense films and bulk glasses of oxides and oxynitrides, this method's mean error, and its root-mean-square error in a change, were: density 1% low and 5% (45 cases); Young's modulus 18% low and 21% (29 cases); index 1% high and 3% (34 cases); dielectric constant κ 3% low and 37% (76 cases); Tauc gap 13% low and 23% (31 cases, and 1 with no value). Over amorphous materials of all sorts, they were 1% high and 2% for 50 bond lengths, and 1% high and 13% for 53 coordination numbers. No formation energy or thermal conductivity was compared.", "properties": {"density": {"bar": "met", "least_change_taken_as_resolved": "12%"}, "Young's modulus": {"bar": "missed, with an error in a change of 21% (23% among films), against a bar of 11% and 64% for predicting no change", "least_change_taken_as_resolved": "26%"}, "refractive index": {"bar": "missed, with an error in a change of 4.1% among films, against a bar of 3.5% and 19% for predicting no change", "least_change_taken_as_resolved": "7%"}, "dielectric constant κ": {"bar": "missed, with an error in a change of 37% (45% among films), against a bar of 15% and 90% for predicting no change", "least_change_taken_as_resolved": "57%"}, "Tauc gap": {"bar": "missed, with an error in a change of 23%, against a bar of 9% and 39% for predicting no change", "least_change_taken_as_resolved": "26%"}, "mean bond length": {"bar": "missed, with an error in a change of 2.7% among films, against a bar of 2% and 22% for predicting no change", "least_change_taken_as_resolved": "4%"}, "mean coordination number": {"bar": "missed, with an error in a change of 13% (15% among films), against a bar of 10% and 69% for predicting no change", "least_change_taken_as_resolved": "17%"}}}, "atoms_in_the_cell": {"Al": 8, "Ba": 4, "N": 28, "O": 32, "Si": 26, "Y": 4}, "density_g_per_cm3": 3.549, "youngs_modulus_gpa": 145.066, "mean_coordination": 4.738, "mean_bond_length_angstrom": 2.03, "formation_energy_ev_per_atom": -2.228, "bulk_modulus_gpa": 105.403, "shear_modulus_gpa": 57.085, "failures": [], "structure_from_the_learned_potential": {"cubic_cell_side_angstrom": 10.904, "positions_angstrom": {"Al": [[0.331, 1.684, 2.696], [5.307, 4.918, 1.408], [1.263, 9.482, 3.482], [5.425, 9.157, 5.399], [6.06, 4.579, 5.076], [2.178, 1.674, 4.616], [0.671, 1.032, 9.832], [3.064, 0.186, 2.712]], "Ba": [[9.625, 0.898, 6.88], [0.982, 7.332, 1.082], [0.394, 6.11, 8.449], [8.097, 7.592, 3.699]], "N": [[4.892, 5.977, 7.534], [5.065, 8.455, 1.054], [1.412, 0.38, 3.548], [6.833, 6.21, 1.316], [2.942, 9.255, 2.503], [6.676, 3.72, 6.617], [10.531, 10.497, 9.137], [2.468, 6.885, 6.331], [1.8, 5.874, 3.649], [6.583, 7.799, 9.714], [3.87, 4.093, 2.35], [10.499, 0.591, 1.251], [2.677, 4.416, 7.581], [8.171, 1.793, 10.614], [5.841, 3.279, 0.667], [7.678, 6.212, 7.779], [10.774, 2.565, 10.429], [5.802, 0.632, 10.847], [1.304, 3.07, 1.74], [3.678, 1.363, 1.395], [9.473, 2.644, 2.41], [10.761, 5.819, 5.574], [9.213, 9.112, 0.427], [1.683, 9.619, 7.379], [6.352, 10.502, 4.586], [6.902, 4.016, 9.231], [4.163, 4.934, 4.999], [6.246, 8.482, 6.962]], "O": [[4.07, 6.53, 2.547], [8.873, 6.303, 10.34], [8.402, 10.348, 2.721], [9.133, 8.227, 8.726], [0.904, 2.758, 4.182], [4.875, 9.907, 8.833], [9.534, 6.005, 2.076], [6.639, 6.249, 5.375], [10.697, 9.085, 2.645], [5.461, 1.688, 5.78], [8.461, 4.133, 0.606], [7.04, 3.876, 3.716], [2.743, 3.423, 10.691], [7.629, 10.173, 9.203], [1.225, 8.158, 9.66], [5.977, 1.512, 2.793], [8.176, 1.506, 4.51], [4.756, 5.909, 10.839], [9.378, 3.748, 4.787], [9.21, 4.201, 7.427], [4.617, 2.261, 8.148], [0.737, 5.16, 10.8], [3.844, 0.958, 4.112], [3.739, 9.515, 5.917], [5.209, 8.242, 3.928], [6.974, 1.336, 8.14], [2.108, 10.688, 9.807], [0.355, 3.268, 6.689], [1.295, 8.384, 4.91], [1.614, 1.851, 8.468], [2.563, 1.914, 6.258], [8.971, 10.013, 5.264]], "Si": [[1.852, 2.998, 7.297], [1.052, 3.624, 0.112], [10.16, 4.342, 6.095], [9.243, 9.519, 9.757], [8.368, 2.93, 3.712], [8.05, 7.065, 9.174], [5.491, 1.009, 4.291], [5.826, 7.182, 0.259], [5.957, 2.312, 7.221], [4.333, 8.169, 2.564], [7.617, 4.499, 7.806], [6.276, 6.738, 6.916], [8.422, 5.722, 0.921], [9.589, 1.985, 0.717], [3.585, 5.519, 6.572], [3.413, 5.301, 3.494], [1.107, 9.567, 8.945], [2.992, 2.984, 1.433], [9.694, 10.046, 1.702], [8.008, 10.77, 4.257], [6.217, 9.039, 8.572], [5.43, 1.712, 1.224], [7.312, 3.337, 10.672], [2.4, 8.617, 6.26], [1.281, 6.581, 5.084], [7.074, 0.797, 9.759]], "Y": [[4.084, 10.16, 0.029], [0.036, 4.513, 3.167], [3.345, 0.371, 7.692], [4.515, 4.354, 9.19]]}}, "structure_relaxed_by_dft": {"cubic_cell_side_angstrom": 10.883, "positions_angstrom": {"Al": [[0.321, 1.683, 2.683], [5.279, 4.933, 1.425], [1.25, 9.46, 3.48], [5.419, 9.133, 5.393], [6.041, 4.568, 5.065], [2.164, 1.665, 4.607], [0.669, 1.037, 9.825], [3.05, 0.168, 2.701]], "Ba": [[9.592, 0.925, 6.882], [0.95, 7.342, 1.071], [0.382, 6.08, 8.435], [8.115, 7.586, 3.714]], "N": [[4.895, 5.973, 7.531], [5.049, 8.44, 1.049], [1.4, 0.38, 3.53], [6.826, 6.203, 1.312], [2.928, 9.209, 2.521], [6.662, 3.699, 6.598], [10.503, 10.489, 9.124], [2.467, 6.873, 6.321], [1.812, 5.885, 3.63], [6.581, 7.778, 9.689], [3.852, 4.072, 2.352], [10.488, 0.593, 1.215], [2.678, 4.415, 7.591], [8.144, 1.794, 10.592], [5.811, 3.281, 0.665], [7.689, 6.192, 7.749], [10.742, 2.58, 10.389], [5.801, 0.611, 10.85], [1.299, 3.057, 1.728], [3.668, 1.344, 1.386], [9.455, 2.634, 2.401], [10.737, 5.811, 5.535], [9.195, 9.076, 0.426], [1.668, 9.618, 7.355], [6.343, 10.477, 4.574], [6.889, 4.01, 9.21], [4.148, 4.914, 5.006], [6.263, 8.474, 6.947]], "O": [[4.129, 6.479, 2.546], [8.87, 6.28, 10.314], [8.382, 10.358, 2.7], [9.129, 8.211, 8.701], [0.893, 2.753, 4.174], [4.873, 9.895, 8.816], [9.527, 6.001, 2.074], [6.627, 6.234, 5.361], [10.658, 9.072, 2.652], [5.423, 1.651, 5.794], [8.433, 4.122, 0.619], [7.018, 3.878, 3.7], [2.746, 3.409, 10.665], [7.613, 10.146, 9.187], [1.211, 8.138, 9.627], [5.956, 1.518, 2.8], [8.154, 1.514, 4.508], [4.746, 5.908, 10.818], [9.352, 3.752, 4.766], [9.191, 4.161, 7.404], [4.607, 2.256, 8.153], [0.759, 5.164, 10.791], [3.823, 0.942, 4.104], [3.737, 9.497, 5.908], [5.202, 8.217, 3.926], [6.955, 1.319, 8.122], [2.098, 10.668, 9.785], [0.369, 3.284, 6.669], [1.277, 8.373, 4.91], [1.611, 1.851, 8.454], [2.562, 1.92, 6.242], [8.966, 9.999, 5.248]], "Si": [[1.858, 2.999, 7.291], [1.051, 3.616, 0.104], [10.137, 4.336, 6.071], [9.229, 9.5, 9.734], [8.35, 2.929, 3.692], [8.046, 7.046, 9.147], [5.468, 0.996, 4.293], [5.824, 7.174, 0.256], [5.942, 2.303, 7.212], [4.331, 8.138, 2.56], [7.603, 4.483, 7.784], [6.276, 6.731, 6.903], [8.409, 5.715, 0.92], [9.564, 1.995, 0.703], [3.585, 5.51, 6.578], [3.412, 5.279, 3.495], [1.092, 9.556, 8.919], [2.982, 2.963, 1.432], [9.674, 10.037, 1.688], [7.99, 10.759, 4.244], [6.217, 9.025, 8.555], [5.418, 1.708, 1.227], [7.285, 3.336, 10.654], [2.393, 8.603, 6.257], [1.285, 6.578, 5.071], [7.055, 0.788, 9.745]], "Y": [[4.065, 10.139, 0.02], [0.042, 4.518, 3.16], [3.355, 0.374, 7.67], [4.506, 4.333, 9.204]]}}, "run_times": ["melt and quench on the learned potential PET-MAD-S 1.6 (with VASP's single points, to correct its pressure), 6 runs (97 to 102 atoms): 5,155 to 8,847 s each on 4 vCPUs (AMD EPYC).", "r²SCAN+rVV10 relaxation in VASP, 6 runs (97 to 102 atoms): 257 to 3,321 s each on 16 vCPUs (AMD EPYC, Intel Xeon).", "r²SCAN response to a field in VASP, 4 runs (97 to 102 atoms): 1,005 to 1,942 s each on 16 vCPUs (AMD EPYC).", "r²SCAN+rVV10 force constants in VASP, 4 runs (97 to 102 atoms): 368 to 614 s each on 16 vCPUs (AMD EPYC).", "r²SCAN+rVV10 elastic constants in VASP, 6 runs (97 to 102 atoms): 789 to 1,074 s each on 16 vCPUs (AMD EPYC).", "HSE06 levels in VASP, 4 runs (97 to 102 atoms): 121 to 178 s each on 16 vCPUs (AMD EPYC, Intel Xeon).", "r²SCAN optical spectrum in VASP, 4 runs (97 to 102 atoms): 350 to 1,069 s each on 16 vCPUs (AMD EPYC, Intel Xeon)."]}